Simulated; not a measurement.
{"formula": "Ba2Ag2SeSF2", "space_group": "P4mm", "property": "shifts of the vibrations at Γ with pressure", "method": {"name": "harmonic modes at Γ, from force constants by perturbation theory in r²SCAN, in cells with 2% less and more volume, with the shape and atoms relaxed", "program": "The DFT code, with our own scripts for the modes and their slopes", "known_error": "In our tests on 14 insulators without moments, half of 62 measured slopes, all under 10 cm⁻¹ per GPa, were met within 0.4, and nine in ten within 1.1."}, "notes": ["A Grüneisen parameter is −d ln ν/d ln V, and a slope is that times the frequency over the bulk modulus, both at zero pressure and 0 K.", "Under 50 cm⁻¹ neither a Grüneisen parameter nor a slope counts as a value, since a small error in the forces can change them much.", "In our tests, two codes' Grüneisen parameters differed by up to 0.15 for lines above 170 cm⁻¹, and mostly by up to 0.4 for those from 90 to 150, and none under 90 was compared. For a line near 90 cm⁻¹ that pressure softens fast, they were −5.9 and −4.4.", "Polar modes are taken at their transverse frequencies.", "The remaining notes are on the crystal's structure and ground state.", "r²SCAN puts Cu's and Ag's filled d levels too high, so such a compound's gap is typically 0.6 to 1.1 eV too narrow, and can close."], "values": {"highest_mode_slope_cm-1_per_GPa": 5.6, "highest_mode_gruneisen_parameter": 1.1, "least_gruneisen_parameter_of_modes_from_50_cm-1": 1.1, "modes": [{"frequency_cm-1": 46, "symmetry": "E", "allowed_in": "Raman and infrared", "gruneisen_parameter": null, "slope_cm-1_per_GPa": null, "kinetic_energy_and_motion": "Ag 65%, Ba 29%"}, {"frequency_cm-1": 64, "symmetry": "E", "allowed_in": "Raman and infrared", "gruneisen_parameter": 2.1, "slope_cm-1_per_GPa": 2.4, "kinetic_energy_and_motion": "Ag 62%, Ba 18%"}, {"frequency_cm-1": 66, "symmetry": "B1", "allowed_in": "Raman", "gruneisen_parameter": 2.8, "slope_cm-1_per_GPa": 3.4, "kinetic_energy_and_motion": "Ag 100%"}, {"frequency_cm-1": 81, "symmetry": "A1", "allowed_in": "Raman and infrared", "gruneisen_parameter": 2.1, "slope_cm-1_per_GPa": 3.0, "kinetic_energy_and_motion": "Ba 48%, Ag 38%"}, {"frequency_cm-1": 85, "symmetry": "E", "allowed_in": "Raman and infrared", "gruneisen_parameter": 1.9, "slope_cm-1_per_GPa": 2.9, "kinetic_energy_and_motion": "Ba 75%, Ag 22%"}, {"frequency_cm-1": 108, "symmetry": "E", "allowed_in": "Raman and infrared", "gruneisen_parameter": 3.5, "slope_cm-1_per_GPa": 6.9, "kinetic_energy_and_motion": "Se 55%, Ba 19%, S 18%"}, {"frequency_cm-1": 124, "symmetry": "A1", "allowed_in": "Raman and infrared", "gruneisen_parameter": 1.6, "slope_cm-1_per_GPa": 3.7, "kinetic_energy_and_motion": "Ba 43%, Se 41%"}, {"frequency_cm-1": 136, "symmetry": "A1", "allowed_in": "Raman and infrared", "gruneisen_parameter": 1.7, "slope_cm-1_per_GPa": 4.1, "kinetic_energy_and_motion": "Ba 52%, Se 18%"}, {"frequency_cm-1": 163, "symmetry": "E", "allowed_in": "Raman and infrared", "gruneisen_parameter": 2.6, "slope_cm-1_per_GPa": 7.8, "kinetic_energy_and_motion": "S 71%; stretches Ag–S"}, {"frequency_cm-1": 203, "symmetry": "E", "allowed_in": "Raman and infrared", "gruneisen_parameter": 1.79, "slope_cm-1_per_GPa": 6.6, "kinetic_energy_and_motion": "F 88%; stretches Ba–F"}, {"frequency_cm-1": 204, "symmetry": "A1", "allowed_in": "Raman and infrared", "gruneisen_parameter": 1.26, "slope_cm-1_per_GPa": 4.7, "kinetic_energy_and_motion": "S 65%, Se 19%; stretches Ag–S"}, {"frequency_cm-1": 208, "symmetry": "B1", "allowed_in": "Raman", "gruneisen_parameter": 1.69, "slope_cm-1_per_GPa": 6.4, "kinetic_energy_and_motion": "F 100%; stretches Ba–F"}, {"frequency_cm-1": 254, "symmetry": "E", "allowed_in": "Raman and infrared", "gruneisen_parameter": 1.25, "slope_cm-1_per_GPa": 5.8, "kinetic_energy_and_motion": "F 98%; stretches Ba–F"}, {"frequency_cm-1": 283, "symmetry": "A1", "allowed_in": "Raman and infrared", "gruneisen_parameter": 1.1, "slope_cm-1_per_GPa": 5.6, "kinetic_energy_and_motion": "F 78%; stretches Ba–F"}], "bulk_modulus_GPa": 55, "percent_change_of_axes_for_1_percent_of_volume": {"a": 0.26, "c": 0.48}}, "structure": {"cell": {"a": 4.297, "c": 9.445}, "sites": [["Ag", "2c", 0.5, 0, 0], ["Ba", "1a", 0, 0, 0.3258], ["Ba", "1b", 0.5, 0.5, 0.6508], ["Se", "1a", 0, 0, 0.8144], ["S", "1b", 0.5, 0.5, 0.1718], ["F", "2c", 0.5, 0, 0.4889]], "relaxed_in": "r²SCAN", "starting_structure": "a calculated one from the Open Quantum Materials Database"}, "ground_state": {"method": "r²SCAN", "program": "dft", "energy_above_hull_meV_per_atom": 2, "magnetic_order": "none"}, "notes_on_the_results": {"notes": ["A separate calculation of its harmonic spectrum, by frozen waves, found no imaginary mode at its own wavevectors."]}, "run_times": {"this_property": ["r²SCAN relaxation in a fixed cell, 7 runs (8 atoms, 216 k-points): from 19 s (1 step) to 41 s (3 steps) on 4 vCPUs (AMD EPYC), summing to 3.2 min.", "r²SCAN DFPT Γ-point phonons with their ground state, 3 runs (8 atoms, 100 k-points): 10 to 28 s each on 16 vCPUs, summing to 65 s.", "Together these used 30 vCPU-minutes."]}}